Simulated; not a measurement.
{"material": "amorphous SiO₂/largely crystalline HfO₂ with an oxide layer of 50% Hg and 50% Lu", "family": "dipole layers between amorphous silica and largely crystalline hafnia", "design": {"dopant": "Lu", "codopant": "Hg", "share": 50}, "added_cations_1e14_per_cm2": {"Hg": 3.63, "Lu": 3.63}, "method": "Learned potentials made this structure. NEP89 quenched the two films, and PET-MAD relaxed them, and then, with every mass set to 25 u, melted the middle of the stack at 5000 K, held it at 3200 K for 4.5 ps, cooled it to 1400 K in 9 ps and then to 100 K, and relaxed it. r²SCAN at 500 eV (PAW, Γ point, dipole correction) then relaxed it for up to 12 steps, towards 0.12 eV/Å. Atoms tagged 0 stayed where the potentials put them, and those tagged 2 moved as one body. The undoped stacks' and crystalline oxides' values were calculated beforehand in the DFT code, with the same PAW files. A threshold shift is the vacuum step of a blank, which is the same stack with a layer of HfO₂, less this stack's.", "check_against_measurements": "This method missed its check: for six elements, differences between mean shifts were 0.32 V off, where 0.25 was allowed and predicting no change gives 0.44. That supports a large change's direction, and not its size. The other quantities are unchecked. No measured shift was compared for Hg. No measured shift was compared for Lu.", "limits": "There is no silicon channel, gate metal or fixed charge, and the layer was put at the interface by hand. The potentials have no explicit long-range electrostatics. PET-MAD's energies favour large dipoles more than r²SCAN's do, so it probably exaggerates differences between layers. The slab's free faces can set its gap. The melt's height is fixed by an assumed volume for each oxide, which the added thickness mostly repeats.", "note": "This is one small glass. Its step scatters from glass to glass by 0.6 to 1.2 V, depending on the layer, so only the mean of many is a prediction. A state's shares are as the DFT code divides it among the atoms, and another division would give other shares.", "zero_of_the_shifts": "The blank only adds HfO₂ to HfO₂, which should shift nothing, yet its vacuum step lies 0.26 ± 0.05 V from that of the stack with no layer, for an unknown cause. So the zero of these shifts is unsure by about that much, and those from the blank were mostly more negative than the measured ones.", "r2SCAN": {"vacuum_step_hafnia_less_silica_eV": 0.48, "slab_gap_eV": 1.37, "highest_filled_state_shares": {"Si": 0.0, "O": 0.95, "Hf": 0.05, "Hg": 0.0, "Lu": 0.0}, "lowest_empty_state_shares": {"Si": 0.02, "O": 0.52, "Hf": 0.03, "Hg": 0.41, "Lu": 0.01}, "threshold_shift_V": -2.02, "largest_force_left_eV_per_angstrom": 0.669, "dopants": {"Hg": {"effective_coordination_number": 2.9, "oxygen_bond_angstrom": 2.14, "share_of_its_oxygens_on_Si": 0.5, "share_of_its_oxygens_on_Hf": 0.5}, "Lu": {"effective_coordination_number": 5.32, "oxygen_bond_angstrom": 2.208, "share_of_its_oxygens_on_Si": 0.47, "share_of_its_oxygens_on_Hf": 0.47}}, "Si_O_Si_bridges": 40, "oxygens_on_one_Si": 15, "O_O_bonds": 0}, "structure_from_the_learned_potentials": {"cell_angstrom": [10.5, 10.5, 30.0], "elements": "Si O Si O O O O Si Si Si O Si Si O O O O O Si O O O Si Si O O Si O O Si Si O Si O O O O O Si O O Si O O O O O Si Si O O O O Si Si O O O O O O Si Si O O O O Si O Si O O O Hf Hf O Hf Hf O Hf Hf O O O O O O O O O Hf Hf Hf O O O O O O O Hf Hf Hf Hf O O O O Hf O O O Hf O O Hf O O O O O Hf O O O O O Hf O O O O Hf O Hf Hf Hf Hf O O O O O Hf Hg O Lu Lu O O O O Hg Hg Lu O O O Lu Hg O O", "tags": "111110010000110110011101010101100001001110000101001011000001110010111011222111211211211111222111121211121212111112122212112122121112111112111221111111111111111111", "positions_angstrom": [[6.675, 5.497, 10.035], [5.045, 0.224, 19.3], [1.212, 4.178, 10.905], [3.787, 1.42, 12.627], [7.01, 9.013, 14.558], [4.228, 0.771, 6.408], [3.615, 0.023, 8.763], [1.057, 7.192, 10.022], [8.544, 1.323, 6.524], [1.654, 8.799, 7.028], [7.317, 7.693, 6.505], [6.32, 3.353, 6.56], [6.069, 4.467, 13.372], [7.166, 1.022, 9.959], [10.498, 6.438, 8.949], [7.696, 4.041, 12.899], [0.222, 8.09, 11.031], [3.289, 8.769, 6.859], [4.272, 9.977, 7.378], [5.86, 9.439, 12.384], [0.59, 10.021, 12.75], [6.009, 3.534, 14.692], [1.027, 1.058, 6.24], [6.248, 2.379, 9.635], [3.034, 5.487, 8.425], [4.774, 2.328, 10.33], [7.544, 6.204, 7.148], [2.655, 7.635, 9.711], [8.376, 9.32, 8.388], [2.544, 10.302, 15.776], [8.783, 5.077, 12.185], [3.107, 3.1, 7.534], [0.102, 6.146, 7.37], [7.594, 2.522, 5.976], [7.888, 10.376, 6.108], [4.253, 7.104, 15.629], [9.104, 5.886, 6.841], [1.35, 9.315, 8.57], [3.989, 2.704, 11.749], [9.627, 10.431, 10.426], [7.823, 5.899, 11.121], [2.081, 4.222, 8.07], [1.308, 1.248, 7.845], [0.946, 4.78, 7.062], [2.177, 1.953, 5.461], [2.477, 3.446, 11.569], [8.712, 1.345, 8.168], [7.23, 9.832, 13.074], [7.343, 9.203, 7.108], [6.665, 4.953, 6.568], [7.557, 0.881, 13.443], [1.139, 9.95, 5.981], [9.357, 6.096, 13.29], [3.448, 6.214, 9.812], [8.544, 0.18, 9.292], [5.803, 9.532, 7.5], [6.145, 2.661, 8.039], [0.892, 7.412, 6.72], [7.179, 6.339, 8.727], [4.932, 3.908, 12.343], [1.215, 3.721, 9.358], [10.011, 9.449, 11.686], [2.012, 0.276, 8.956], [4.918, 3.121, 5.723], [1.855, 5.78, 10.779], [10.025, 1.533, 5.879], [1.887, 0.476, 10.522], [7.282, 9.588, 16.108], [6.815, 3.886, 10.049], [3.613, 2.255, 6.234], [5.004, 5.98, 10.19], [7.5, 2.977, 17.129], [2.13, 9.632, 22.69], [9.136, 7.96, 23.82], [0.397, 5.524, 22.212], [0.404, 6.139, 20.13], [9.191, 2.669, 21.685], [7.426, 2.172, 14.978], [9.146, 4.534, 22.717], [3.823, 3.998, 19.091], [6.214, 9.052, 19.21], [7.387, 6.715, 23.948], [7.538, 0.982, 21.361], [7.501, 0.059, 18.55], [5.634, 1.568, 23.394], [2.347, 4.549, 14.575], [3.328, 7.867, 12.491], [4.08, 2.557, 17.565], [2.357, 2.395, 19.585], [9.208, 4.529, 18.211], [3.877, 0.232, 23.227], [7.378, 0.232, 23.239], [5.634, 7.968, 23.814], [9.016, 2.224, 19.615], [3.906, 3.594, 21.223], [6.969, 7.174, 18.796], [10.215, 0.507, 18.071], [3.889, 9.154, 24.53], [7.875, 5.512, 20.252], [9.137, 1.564, 23.41], [0.003, 8.948, 17.541], [3.102, 0.533, 19.214], [9.55, 2.468, 17.656], [3.897, 5.527, 22.21], [3.56, 5.81, 20.237], [2.136, 1.568, 23.392], [0.64, 3.491, 17.137], [2.125, 7.061, 22.013], [7.199, 4.812, 18.428], [5.895, 3.201, 19.508], [7.737, 8.934, 20.495], [3.448, 9.719, 14.546], [2.118, 2.636, 21.65], [5.647, 4.541, 22.707], [5.175, 5.14, 18.069], [0.376, 0.23, 23.237], [5.627, 7.06, 22.008], [3.886, 6.713, 23.951], [3.783, 1.095, 21.383], [0.382, 9.15, 24.539], [2.334, 9.471, 20.029], [9.012, 0.146, 19.946], [7.376, 9.153, 24.539], [6.989, 5.906, 16.602], [2.146, 4.538, 22.709], [0.387, 6.709, 23.957], [7.405, 3.485, 21.585], [7.402, 5.524, 22.21], [0.417, 3.63, 21.215], [1.53, 7.491, 18.054], [6.717, 0.646, 16.03], [5.636, 9.633, 22.678], [5.232, 6.957, 17.247], [10.11, 8.962, 19.584], [0.498, 5.533, 18.169], [8.835, 7.33, 19.869], [5.674, 2.642, 21.651], [2.133, 7.964, 23.819], [4.372, 7.963, 18.855], [3.094, 10.39, 17.295], [0.163, 0.974, 21.343], [9.14, 7.057, 22.012], [9.13, 9.628, 22.693], [2.53, 7.547, 19.769], [8.211, 6.188, 15.055], [2.062, 1.319, 15.347], [2.809, 10.113, 12.366], [2.512, 3.229, 16.212], [5.936, 6.052, 13.509], [8.834, 9.304, 16.339], [10.194, 4.361, 11.51], [2.453, 4.909, 17.951], [2.831, 6.173, 13.528], [10.43, 0.566, 14.563], [4.974, 8.087, 13.895], [8.592, 9.165, 12.41], [6.168, 8.858, 17.022], [9.34, 2.098, 15.515], [6.011, 1.641, 18.001], [0.509, 5.905, 15.299], [9.569, 7.108, 17.913], [1.134, 9.425, 15.878]]}, "structure_after_r2SCAN": {"cell_angstrom": [10.5, 10.5, 30.0], "elements": "Si O Si O O O O Si Si Si O Si Si O O O O O Si O O O Si Si O O Si O O Si Si O Si O O O O O Si O O Si O O O O O Si Si O O O O Si Si O O O O O O Si Si O O O O Si O Si O O O Hf Hf O Hf Hf O Hf Hf O O O O O O O O O Hf Hf Hf O O O O O O O Hf Hf Hf Hf O O O O Hf O O O Hf O O Hf O O O O O Hf O O O O O Hf O O O O Hf O Hf Hf Hf Hf O O O O O Hf Hg O Lu Lu O O O O Hg Hg Lu O O O Lu Hg O O", "tags": "111110010000110110011101010101100001001110000101001011000001110010111011222111211211211111222111121211121212111112122212112122121112111112111221111111111111111111", "positions_angstrom": [[6.696, 5.503, 10.045], [5.21, -0.036, 19.185], [1.234, 4.14, 10.876], [3.808, 1.397, 12.611], [7.038, 8.875, 14.427], [4.228, 0.771, 6.408], [3.615, 0.023, 8.763], [1.066, 7.167, 10.019], [8.544, 1.323, 6.524], [1.654, 8.799, 7.028], [7.317, 7.693, 6.505], [6.32, 3.353, 6.56], [6.099, 4.396, 13.324], [7.174, 1.025, 9.959], [10.498, 6.438, 8.949], [7.722, 3.943, 12.841], [0.216, 8.05, 11.016], [3.289, 8.769, 6.859], [4.272, 9.977, 7.378], [5.84, 9.309, 12.266], [0.602, 9.984, 12.706], [6.002, 3.422, 14.62], [1.027, 1.058, 6.24], [6.259, 2.383, 9.633], [3.034, 5.487, 8.425], [4.778, 2.32, 10.305], [7.544, 6.204, 7.148], [2.657, 7.624, 9.714], [8.376, 9.32, 8.388], [2.675, 10.18, 15.697], [8.81, 4.991, 12.155], [3.107, 3.1, 7.534], [0.102, 6.146, 7.37], [7.594, 2.522, 5.976], [7.888, 10.376, 6.108], [4.311, 6.87, 15.534], [9.104, 5.886, 6.841], [1.35, 9.315, 8.57], [3.998, 2.677, 11.723], [9.653, 10.431, 10.4], [7.885, 5.881, 11.125], [2.081, 4.222, 8.07], [1.308, 1.248, 7.845], [0.946, 4.78, 7.062], [2.177, 1.953, 5.461], [2.487, 3.417, 11.559], [8.712, 1.345, 8.168], [7.206, 9.719, 12.963], [7.343, 9.203, 7.108], [6.665, 4.953, 6.568], [7.497, 0.774, 13.346], [1.139, 9.95, 5.981], [9.526, 5.855, 13.351], [3.461, 6.211, 9.817], [8.544, 0.18, 9.292], [5.803, 9.532, 7.5], [6.145, 2.661, 8.039], [0.892, 7.412, 6.72], [7.179, 6.339, 8.727], [4.927, 3.886, 12.317], [1.224, 3.685, 9.338], [10.027, 9.428, 11.649], [2.012, 0.276, 8.956], [4.918, 3.121, 5.723], [1.852, 5.745, 10.752], [10.025, 1.533, 5.879], [1.905, 0.49, 10.519], [7.392, 9.392, 15.976], [6.828, 3.891, 10.05], [3.613, 2.255, 6.234], [5.02, 5.976, 10.192], [7.655, 2.747, 17.0], [2.299, 9.393, 22.557], [9.305, 7.721, 23.687], [0.566, 5.285, 22.079], [0.544, 5.923, 19.948], [9.354, 2.444, 21.585], [7.396, 2.047, 14.88], [9.314, 4.295, 22.584], [4.004, 3.784, 18.994], [6.401, 8.802, 19.152], [7.555, 6.476, 23.815], [7.725, 0.742, 21.219], [7.671, -0.218, 18.442], [5.803, 1.329, 23.261], [2.114, 4.448, 14.499], [3.267, 7.744, 12.483], [4.305, 2.354, 17.423], [2.521, 2.18, 19.445], [9.372, 4.332, 18.084], [4.046, -0.006, 23.094], [7.547, -0.007, 23.106], [5.802, 7.73, 23.681], [9.175, 2.008, 19.482], [4.077, 3.36, 21.095], [7.221, 6.978, 18.648], [10.304, 0.322, 17.82], [4.057, 8.916, 24.397], [8.044, 5.282, 20.118], [9.305, 1.325, 23.277], [0.174, 8.691, 17.376], [3.267, 0.305, 19.158], [9.644, 2.276, 17.577], [4.065, 5.288, 22.077], [3.678, 5.56, 20.09], [2.304, 1.329, 23.259], [0.746, 3.293, 16.891], [2.294, 6.822, 21.88], [7.336, 4.604, 18.344], [6.066, 3.008, 19.386], [7.938, 8.691, 20.422], [3.603, 9.637, 14.476], [2.285, 2.418, 21.538], [5.816, 4.302, 22.574], [5.336, 4.966, 17.987], [0.544, -0.009, 23.104], [5.796, 6.822, 21.875], [4.055, 6.474, 23.818], [3.932, 0.864, 21.239], [0.551, 8.911, 24.406], [2.433, 9.248, 19.895], [9.178, -0.083, 19.839], [7.544, 8.914, 24.406], [7.088, 5.671, 16.482], [2.314, 4.299, 22.576], [0.556, 6.47, 23.824], [7.577, 3.254, 21.448], [7.57, 5.286, 22.077], [0.583, 3.399, 21.078], [1.728, 7.249, 17.919], [6.873, 0.463, 15.958], [5.804, 9.394, 22.545], [5.345, 6.764, 17.129], [10.234, 8.71, 19.35], [0.674, 5.34, 18.024], [8.998, 7.098, 19.77], [5.849, 2.428, 21.558], [2.301, 7.725, 23.686], [4.55, 7.73, 18.772], [3.198, 10.206, 17.217], [0.3, 0.722, 21.188], [9.308, 6.818, 21.879], [9.299, 9.389, 22.56], [2.69, 7.332, 19.667], [8.385, 6.072, 15.062], [2.144, 1.185, 15.284], [2.83, 10.072, 12.352], [2.761, 3.065, 16.133], [6.047, 5.975, 13.441], [8.971, 9.103, 16.108], [10.209, 4.27, 11.478], [2.617, 4.618, 17.763], [2.562, 6.193, 13.589], [10.431, 0.225, 14.739], [4.993, 7.921, 13.807], [8.59, 9.09, 12.312], [6.319, 8.62, 16.898], [9.403, 2.178, 15.123], [6.186, 1.396, 17.955], [0.061, 3.894, 14.623], [9.806, 6.836, 17.508], [1.3, 9.227, 15.728]]}, "run_times": ["melt and quench of 2 cells with the learned potential PET-MAD, 64 runs (162 atoms): 2,402 to 5,779 s each on 4 vCPUs (AMD EPYC, Intel Xeon).", "r²SCAN relaxation, 122 runs (162 atoms): 155 to 1,559 s each on 16 vCPUs (AMD EPYC, Intel Xeon).", "HSE06 single point, 3 runs (162 atoms): 502 to 911 s each on 16 vCPUs (AMD EPYC, Intel Xeon)."]}